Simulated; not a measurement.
{"material": "amorphous Si₇₅N₂₅ at 2.397 g/cm³", "family": "covalent amorphous films", "design": {"base": "Si", "second": "N", "second_percent": 25, "third": null, "third_percent": 0, "fourth": null, "fourth_percent": 0, "packing": 94}, "nominal_atomic_percent": {"N": 25.0, "Si": 75.0}, "method": "One cell of this glass, which learned potentials quenched from the melt and DFT then relaxed. One cell's values scatter about the glass's. Springs hindered gas molecules from forming while it was hot, and where there is Si they also hinder any O from bonding to C or H. The density is an input. So fast a quench leaves far more dangling bonds than a real film has, and the composition may really crystallise or unmix. VASP then calculated the cells in r²SCAN+rVV10 at one k-point, without spin. A cell counts as relaxed if no force is over 0.15 eV/Å. A learned potential proposes how the ions follow a strain or a field, and directions in which it slides are pinned. That can leave one cell's modulus a fifth too high. The moduli are Voigt's averages, an upper bound. Neighbours are counted within 0.4 Å of the sum of their covalent radii but not across four-membered rings, and their means are over the atoms other than hydrogen. The mean bond length averages each kind of bond's median, and leaves out bonds to hydrogen. The formation energy is from the elements' crystals and molecules, whose runs had their own cutoff and k-meshes, with no correction. The electrons' responses are plain r²SCAN's. The spectrum is of independent electrons on a finer mesh, with the empty bands raised by HSE06's shift. The index is at 633 nm, from ε∞ in a finite field, with that spectrum's dispersion. A defect's absorption can pull a cell's index below √ε∞.", "check_against_measurements": {"summary": "Against measurements on deposited films, at their measured densities, this method's mean error, and its root-mean-square error in a change, were: Young's modulus 15% high and 31% (9 cases, and 4 with no value); index 31% high and 76% (10 cases, and 7 with no value); dielectric constant κ 4% low and 23% (13 cases, and 1 with no value). Over amorphous materials of all sorts, they were 1% high and 2% for 50 bond lengths, and 1% high and 13% for 53 coordination numbers. The index did no better than predicting no change. No formation energy or thermal conductivity was compared.", "properties": {"Young's modulus": {"bar": "missed, with an error in a change of 31%, against a bar of 22% and 143% for predicting no change", "least_change_taken_as_resolved": "37%"}, "dielectric constant κ": {"bar": "missed, with an error in a change of 23%, against a bar of 15% and 40% for predicting no change", "least_change_taken_as_resolved": "27%"}, "mean bond length": {"bar": "missed, with an error in a change of 2.7% among films, against a bar of 2% and 22% for predicting no change", "least_change_taken_as_resolved": "4%"}, "mean coordination number": {"bar": "missed, with an error in a change of 13% (15% among films), against a bar of 10% and 69% for predicting no change", "least_change_taken_as_resolved": "17%"}}, "failed": {"refractive index": "an error in a change of 76%, against a bar of 3.5% and 18% for predicting no change"}}, "atoms_in_the_cell": {"N": 26, "Si": 77}, "density_g_per_cm3": 2.397, "youngs_modulus_gpa": 137.727, "mean_coordination": 3.767, "mean_bond_length_angstrom": 2.124, "formation_energy_ev_per_atom": -0.225, "pressure_gpa": -1.567, "bulk_modulus_gpa": 86.341, "shear_modulus_gpa": 55.799, "failures": [], "structure_from_the_learned_potential": {"cubic_cell_side_angstrom": 12.052, "positions_angstrom": {"N": [[10.179, 0.678, 1.03], [7.401, 1.009, 1.16], [5.158, 5.061, 10.173], [0.764, 7.023, 11.23], [9.497, 1.789, 8.389], [7.058, 4.298, 11.95], [2.761, 7.268, 1.307], [9.967, 1.375, 5.671], [7.834, 3.131, 6.478], [4.418, 5.679, 3.121], [5.8, 3.142, 2.331], [2.889, 9.05, 11.013], [1.971, 4.613, 2.096], [9.313, 4.835, 10.543], [8.824, 2.159, 11.023], [9.584, 3.865, 4.377], [7.488, 5.221, 2.82], [4.13, 5.051, 0.338], [10.114, 6.549, 4.067], [7.798, 1.68, 3.915], [8.693, 3.095, 1.664], [12.026, 0.645, 7.427], [6.202, 5.358, 7.491], [7.139, 3.411, 9.192], [5.698, 4.001, 4.955], [7.784, 5.804, 5.372]], "Si": [[3.533, 7.226, 8.172], [8.79, 5.383, 4.061], [1.093, 0.872, 6.063], [3.611, 3.151, 8.161], [10.164, 11.152, 0.145], [8.61, 10.166, 3.594], [6.187, 7.124, 7.54], [8.027, 3.689, 10.641], [0.52, 11.417, 8.53], [11.166, 0.263, 2.448], [1.294, 0.406, 11.692], [5.669, 4.316, 8.738], [9.456, 10.401, 7.754], [7.344, 0.011, 4.254], [2.861, 10.798, 11.108], [3.921, 9.039, 9.531], [5.386, 4.143, 11.66], [6.486, 10.372, 2.718], [8.151, 10.44, 11.258], [1.367, 7.49, 7.555], [3.354, 5.651, 1.723], [11.742, 5.774, 11.985], [2.43, 10.986, 6.425], [11.321, 3.623, 4.107], [3.592, 0.068, 2.275], [1.355, 6.364, 5.402], [0.046, 4.944, 8.422], [2.704, 8.313, 2.727], [6.75, 11.502, 0.745], [3.545, 6.74, 4.34], [8.219, 7.116, 6.45], [7.461, 10.614, 8.971], [2.343, 2.969, 1.63], [0.257, 4.924, 2.167], [8.105, 4.679, 1.258], [11.454, 11.993, 10.483], [0.655, 4.274, 6.05], [10.219, 1.916, 9.996], [0.354, 8.892, 3.14], [5.844, 4.63, 3.319], [6.399, 0.46, 8.038], [9.368, 6.083, 11.827], [10.294, 0.733, 7.249], [10.107, 8.305, 9.04], [4.413, 1.153, 9.023], [4.622, 2.538, 5.027], [0.694, 9.622, 7.058], [2.425, 7.497, 11.641], [4.396, 10.303, 5.48], [2.508, 2.802, 6.146], [11.334, 1.318, 4.515], [3.593, 5.649, 10.698], [11.814, 6.702, 3.526], [10.048, 6.339, 7.682], [6.855, 4.552, 6.115], [10.598, 7.293, 5.626], [11.374, 9.487, 5.22], [4.207, 10.092, 3.188], [2.257, 2.522, 11.367], [7.309, 2.244, 2.365], [4.515, 1.944, 11.204], [0.103, 7.183, 9.565], [4.563, 11.919, 0.166], [10.96, 4.2, 10.295], [8.401, 8.108, 10.757], [6.352, 8.544, 9.439], [1.35, 0.818, 1.953], [5.663, 0.261, 5.833], [10.637, 10.077, 2.205], [9.009, 9.32, 5.691], [4.304, 2.252, 2.743], [8.891, 1.733, 0.621], [7.855, 2.324, 8.024], [4.543, 7.998, 6.132], [8.759, 2.513, 5.12], [2.996, 11.348, 8.762], [2.067, 4.143, 9.639]]}}, "structure_relaxed_by_dft": {"cubic_cell_side_angstrom": 12.052, "positions_angstrom": {"N": [[10.177, 0.692, 1.032], [7.398, 1.028, 1.17], [5.158, 5.068, 10.19], [0.763, 6.96, 11.243], [9.484, 1.784, 8.401], [7.05, 4.304, 11.954], [2.742, 7.255, 1.331], [9.973, 1.369, 5.683], [7.822, 3.129, 6.488], [4.41, 5.694, 3.158], [5.805, 3.169, 2.331], [2.868, 9.033, 11.03], [1.979, 4.596, 2.115], [9.316, 4.82, 10.542], [8.8, 2.155, 11.028], [9.575, 3.854, 4.389], [7.49, 5.231, 2.829], [4.13, 5.048, 0.363], [10.143, 6.523, 4.118], [7.796, 1.678, 3.918], [8.687, 3.117, 1.663], [12.051, 0.709, 7.462], [6.185, 5.387, 7.491], [7.122, 3.415, 9.192], [5.706, 3.978, 4.96], [7.778, 5.81, 5.377]], "Si": [[3.458, 7.302, 8.099], [8.795, 5.385, 4.076], [1.127, 0.905, 6.077], [3.651, 3.134, 8.156], [10.147, 11.172, 0.118], [8.658, 10.164, 3.555], [6.237, 7.161, 7.522], [8.013, 3.689, 10.643], [0.512, 11.436, 8.53], [11.163, 0.256, 2.45], [1.297, 0.442, 11.677], [5.664, 4.337, 8.743], [9.474, 10.406, 7.739], [7.369, 12.043, 4.192], [2.85, 10.789, 11.12], [3.914, 9.011, 9.556], [5.383, 4.132, 11.678], [6.502, 10.364, 2.702], [8.138, 10.454, 11.252], [1.279, 7.567, 7.546], [3.349, 5.642, 1.753], [11.729, 5.723, 11.99], [2.416, 11.0, 6.397], [11.316, 3.618, 4.141], [3.603, 0.071, 2.245], [1.345, 6.39, 5.425], [0.072, 4.855, 8.454], [2.691, 8.327, 2.742], [6.749, 11.521, 0.753], [3.541, 6.769, 4.367], [8.255, 7.123, 6.445], [7.471, 10.612, 8.962], [2.357, 2.956, 1.613], [0.267, 4.913, 2.202], [8.104, 4.698, 1.256], [11.461, 12.004, 10.484], [0.687, 4.289, 6.078], [10.2, 1.914, 10.009], [0.321, 8.875, 3.148], [5.85, 4.646, 3.336], [6.407, 0.443, 8.034], [9.366, 6.089, 11.801], [10.306, 0.743, 7.267], [10.098, 8.249, 9.001], [4.417, 1.136, 9.015], [4.622, 2.517, 5.014], [0.643, 9.673, 7.011], [2.403, 7.478, 11.664], [4.375, 10.314, 5.452], [2.533, 2.818, 6.146], [11.34, 1.301, 4.518], [3.603, 5.657, 10.736], [11.826, 6.692, 3.552], [10.019, 6.241, 7.696], [6.85, 4.561, 6.123], [10.591, 7.28, 5.691], [11.326, 9.496, 5.197], [4.214, 10.09, 3.146], [2.292, 2.543, 11.335], [7.311, 2.268, 2.373], [4.537, 1.949, 11.19], [0.092, 7.079, 9.547], [4.575, 11.926, 0.141], [10.959, 4.16, 10.294], [8.382, 8.118, 10.742], [6.349, 8.547, 9.438], [1.356, 0.812, 1.938], [5.708, 0.221, 5.818], [10.658, 10.073, 2.139], [8.977, 9.337, 5.677], [4.313, 2.254, 2.73], [8.889, 1.748, 0.628], [7.838, 2.315, 8.031], [4.595, 8.021, 6.128], [8.756, 2.505, 5.133], [2.992, 11.343, 8.747], [2.119, 4.161, 9.61]]}}, "run_times": ["melt and quenches on learned NEPs in LAMMPS, and an anneal on PET-MAD-S 1.6, 6 runs (97 to 103 atoms): 2,061 to 5,169 s each on 4 vCPUs (AMD EPYC, Intel Xeon).", "r²SCAN+rVV10 relaxation in VASP, 6 runs (97 to 103 atoms): 418 to 1,431 s each on 16 vCPUs (AMD EPYC, Intel Xeon).", "r²SCAN response to a field in VASP, with no result: 106 s on 16 vCPUs (AMD EPYC).", "r²SCAN+rVV10 elastic constants in VASP, 6 runs (97 to 103 atoms): 1,075 to 1,400 s each on 16 vCPUs (AMD EPYC, Intel Xeon).", "HSE06 levels in VASP, 4 runs (97 to 103 atoms): 128 to 620 s each on 16 vCPUs (AMD EPYC).", "r²SCAN optical spectrum in VASP, 4 runs (97 to 103 atoms): 517 to 1,331 s each on 16 vCPUs (AMD EPYC).", "r²SCAN response to a field in VASP, 3 runs (97 to 103 atoms): 1,169 to 2,770 s each on 16 vCPUs (AMD EPYC, Intel Xeon).", "r²SCAN response to a field in VASP (again, by damped steps, as the Born charges had missed their sum rule) (103 atoms): 11,122 s on 16 vCPUs (AMD EPYC).", "r²SCAN+rVV10 force constants in VASP, 3 runs (97 to 103 atoms): 578 to 964 s each on 16 vCPUs (AMD EPYC)."]}